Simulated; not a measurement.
{"formula": "Y2MgSb4", "space_group": "P-4m2", "property": "Bader charges", "method": {"name": "r²SCAN+rVV10, with Bader's analysis of the density", "program": "our DFT code", "known_error": "In our tests on over 100 crystals, our DFT code's and VASP's mean charges of an element differed by 0.01 e in the median, and by about 0.3 e at most, in perchlorates, where our DFT code's match a calculation with all the electrons."}, "notes": ["Sites are numbered by element in the order of the structure's list, and are given only where an element's atoms differ by 0.05 e or more.", "A Bader charge is not an oxidation state: in a salt it's usually smaller, and in an alloy it also counts how the atoms share the space.", "Our own script averages the atoms' charges, and gives any maximum of the density on a bond between two like atoms of a non-metal or metalloid to those atoms.", "Electrons between the atoms, as in an electride, count as an atom's unless the density has a maximum there.", "The values leave out spin–orbit coupling."], "values": {"mean_charges_e": {"Y": 1.69, "Mg": 1.53, "Sb": -1.23}, "charges_of_unlike_sites_e": {"Sb1": -0.59, "Sb2": -0.6, "Sb3": -1.86}, "mean_basin_volumes_Å3": {"Y": 17.1, "Mg": 8.0, "Sb": 38.4}}, "structure": {"cell": {"a": 4.199, "c": 11.112}, "sites": [["Y", "2g", 0, 0.5, 0.2749], ["Mg", "1a", 0, 0, 0], ["Sb", "1c", 0.5, 0.5, 0.5], ["Sb", "1d", 0, 0, 0.5], ["Sb", "2g", 0, 0.5, 0.8272]], "relaxed_in": "r²SCAN+rVV10", "starting_structure": "a calculated one from the Alexandria database"}, "ground_state": {"method": "r²SCAN+rVV10", "program": "our DFT code", "energy_above_hull_meV_per_atom": 67, "magnetic_order": "none"}, "run_times": {"this_property": ["Our DFT code, r²SCAN+rVV10 single point with Bader charges (7 atoms, 432 k-points): 30 s on 4 vCPUs (AMD EPYC)."]}}